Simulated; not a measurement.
{"formula": "Li2CuP2O7", "space_group": "C2/c", "property": "band gap and magnetic moments under pressure", "method": {"name": "r²SCAN, from cells of slightly less and more volume with the shape and atoms relaxed, at 0 K", "program": "dft", "known_error": "In our tests of r²SCAN on nine mostly stiff crystals without moments, the gap's dE/d ln V was on average 1.0 eV from the measured one and its dE/dP 7 meV per GPa, though a soft crystal's error per GPa can be many times that, and those tests say nothing of a magnet's slopes."}, "notes": ["The remaining notes are on the crystal's structure and ground state.", "r²SCAN can choose the wrong magnetic order, or give one to a crystal that really has none."], "caution": "Some of these results are doubtful; see the notes after them.", "values": {"gap_slope_with_pressure_meV_per_GPa": 19.6, "gap_slope_with_log_volume_eV": -0.86, "least_direct_gap_slope_with_log_volume_eV": -0.84, "log_moment_slope_with_log_volume": 0.02, "hydrostatic_bulk_modulus_GPa": 43.9}, "structure": {"cell": {"a": 15.312, "b": 4.887, "c": 8.625, "beta": 114.77}, "sites": [["Li", "8f", 0.1886, 0.1418, 0.051], ["Cu", "4a", 0, 0, 0], ["P", "8f", 0.1013, 0.3662, 0.3139], ["O", "4e", 0, 0.5301, 0.25], ["O", "8f", 0.0988, 0.153, 0.4419], ["O", "8f", 0.1021, 0.2284, 0.1549], ["O", "8f", 0.1795, 0.4262, 0.8886]], "relaxed_in": "r²SCAN", "starting_structure": "a calculated one from the Materials Project"}, "ground_state": {"method": "r²SCAN", "program": "dft", "energy_above_hull_meV_per_atom": 0, "band_gap_eV": 2.02, "magnetic_order": "antiferromagnetic"}, "notes_on_the_results": {"notes": ["With 2% less and more volume (steps of 0.02 in ln V), and the shape and atoms relaxed, in the same magnetic order, the pressure changes by +0.83 and −0.93 GPa, which is a bulk modulus of 43.9 GPa. Each 1% of volume changes a by 0.18%, b by 0.57% and c by 0.54%, and the angles too.", "The r²SCAN gap changes by +16 meV when squeezed and by −18 meV when stretched, so dE/d ln V is −0.86 eV and dE/dP is 19.6 meV per GPa.", "The least direct gap changes by +16 meV when squeezed and by −18 meV when stretched, so its dE/d ln V is −0.84 eV and its dE/dP is 19.1 meV per GPa.", "The integral of the spin density's size, which is 0.09 μB per atom, changes by −0.05% when squeezed and by +0.03% when stretched, so d ln m/d ln V is 0.02.", "A slope of under 1 eV in the volume is within the method's error, so even its sign is unsure.", "The remaining notes are on the crystal's structure and ground state.", "Learned potentials relaxed some other structures of this formula and put them higher, and DFT didn't calculate them, so one may still be lower.", "Without a U, the gap in r²SCAN of a compound with moments on an open d shell can be several times too narrow."]}, "run_times": {"this_property": ["r²SCAN relaxation in a fixed cell, 7 runs (24 atoms, 160 k-points, spin-polarised): from 74 s (5 steps) to 92 s (4 steps) on 16 vCPUs (AMD EPYC), summing to 9.5 min.", "r²SCAN single point with band energies, 3 runs (24 atoms, 160 k-points, bands at 85 k-points, spin-polarised): 34 to 42 s each on 16 vCPUs (AMD EPYC), summing to 1.9 min.", "Together these used 3.0 vCPU-hours."]}}